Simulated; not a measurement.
{"formula": "Na3RuO4", "space_group": "C2/m", "property": "orbital make-up of the electronic states", "method": {"name": "r²SCAN, with Löwdin's projections of the states", "program": "our DFT code", "known_error": "In our tests on 61 crystals, our DFT code and VASP agreed within 0.05 eV on a centre and 1 point on a share nine times in ten, but another choice of orbitals often changes a share by 10 to 60% of itself, and typically moves a centre by 0.1 eV, or by 0.3 for an early metal's d and 0.7 for a metal's p."}, "notes": ["Our DFT code projects the states on free atoms' orbitals, made orthogonal by Löwdin's method, and our own script averages over energy, so counts and shares are approximate.", "A shell's centre is the mean energy of the middle 80% of its filled states, over all its element's atoms, and its marks are the means around their 10% and 90% points. Its count includes its share of the bonds, so a formally empty shell has one too.", "What a shell has below the lowest energy that is counted, as in the 2s bands of N, O and F, is left out, so its count can be short.", "Energies are from the valence-band top, and states are counted down to −12 eV. A shell may have gaps between its marks, so its centre is a mean and needn't be a level. Weight in a distant band can pull a mark far out, and the centre too.", "The shares of the highest filled and the lowest empty state are means over any states that are degenerate with them. Those within 0.3 eV can differ, since a flatter band nearby can outweigh that state.", "The rest of the states lies in shells that aren't named, such as most elements' outer s, or in no orbital, as between the atoms. Most metals' empty p shells aren't projected on, so their neighbours' counts and shares take in part of that weight.", "The remaining notes are on the crystal's structure and ground state.", "r²SCAN can choose the wrong magnetic order, or give one to a crystal that really has none."], "caution": "The crystal's structure or ground state is in some doubt; see the notes after the results.", "values": {"filled_shells": {"Ru 4d": {"electrons_per_atom": 5.6, "centre_eV": -4.1, "lower_mark_eV": -6.0, "upper_mark_eV": -0.3}, "O 2p": {"electrons_per_atom": 5.0, "centre_eV": -2.85, "lower_mark_eV": -5.4, "upper_mark_eV": -0.9}}, "shares_within_0.3_eV_of_the_valence_band_top_percent": {"O 2p": 57, "Ru 4d": 39, "the rest": 4}, "shares_within_0.3_eV_of_the_conduction_band_bottom_percent": {"Ru 4d": 62, "O 2p": 34, "the rest": 5}, "shares_of_the_highest_filled_state_percent": {"O 2p": 59, "Ru 4d": 39, "the rest": 2}, "shares_of_the_lowest_empty_state_percent": {"Ru 4d": 62, "O 2p": 34, "the rest": 4}}, "structure": {"cell": {"a": 10.983, "b": 12.753, "c": 5.664, "beta": 109.78}, "sites": [["Na", "2a", 0, 0, 0], ["Na", "2b", 0, 0.5, 0], ["Na", "4f", 0.25, 0.25, 0.5], ["Na", "4g", 0, 0.242, 0], ["Na", "4h", 0, 0.1242, 0.5], ["Na", "8j", 0.2454, 0.3748, 0.0179], ["Ru", "4h", 0, 0.3724, 0.5], ["Ru", "4i", 0.245, 0, 0.4754], ["O", "4i", 0.155, 0, 0.7027], ["O", "4i", 0.3876, 0, 0.2995], ["O", "8j", 0.1021, 0.2728, 0.7234], ["O", "8j", 0.1216, 0.3887, 0.3117], ["O", "8j", 0.1456, 0.1075, 0.2689]], "relaxed_in": "r²SCAN", "starting_structure": "a calculated one from the Materials Project"}, "ground_state": {"method": "r²SCAN", "program": "our DFT code", "energy_above_hull_meV_per_atom": 0, "magnetic_order": "antiferromagnetic"}, "notes_on_the_results": {"notes": ["The remaining notes are on the crystal's structure and ground state.", "Without a U, the gap in r²SCAN of a compound with moments on an open d shell can be several times too narrow.", "The ground state leaves out spin–orbit coupling, which is strong on Ru, and can change or remove the moments, and with them the order and any gap."]}, "run_times": {"this_property": ["Our DFT code, r²SCAN single point with density of states (64 atoms, 3×3×3 k-mesh, 294-point k-mesh for the density of states, spin-polarised): 6.7 min on 16 vCPUs (AMD EPYC)."]}}